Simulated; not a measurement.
{"formula": "CeRu3Si2", "space_group": "P6/mmm", "property": "Mössbauer parameters", "of": {"nucleus": "99Ru"}, "method": {"name": "r²SCAN", "program": "dft", "known_error": "In our tests its isomer shifts missed 11 measured ones by 0.06 mm/s on average, of a range of 1.9."}, "notes": ["The parameters are for atoms at rest. Velocities are for the γ ray of 89.4 keV. The coupling is eQVzz, for the excited level's tabulated quadrupole moment Q of +231 mb (Stone, IAEA, INDC(NDS)-0833, 2021).", "The hyperfine field rests on the calculated magnetic order, leaves out its orbital and dipolar parts, which can be as large, and isn't given as a value. In our tests on two oxides, with parallel spins, it was 0.9 and 2.9 times the measured one.", "The isomer shift is against Ru metal, from the density at the nucleus by a straight line that is fitted to the measured shifts of 11 sites. Four of those are complex ions, which we calculated in salts of our own choice. We haven't compared this nucleus's calculated couplings with measured ones.", "Spin–orbit coupling is left out, which can move the gradients at and beside Ce. In our tests it moved some heavy elements' by next to nothing, and Bi's in Bi₂Se₃ by over half.", "The gradients are those of the magnetic state, whose order, uneven filling of the orbitals or slight distortion can give a site a gradient or an asymmetry that the structure's symmetry forbids.", "The remaining notes are on the crystal's structure and ground state.", "r²SCAN leaves the 4f electron of trivalent Ce at the Fermi level, which can make an insulator a metal. A partly filled 4f shell has several states in r²SCAN, and a calculation can end in one that is up to 0.1 eV per atom above the lowest.", "r²SCAN can give a metal moments that are too large, or that the real one lacks, and can choose the wrong order."], "caution": "The crystal's structure or ground state is in some doubt; see the notes after the results.", "structure": {"cell": {"a": 5.696, "c": 3.469}, "sites": [["Ce", "1a", 0, 0, 0], ["Ru", "3g", 0.5, 0, 0.5], ["Si", "2c", "1/3", "2/3", 0]], "relaxed_in": "r²SCAN", "starting_structure": "a calculated one from the Materials Project"}, "values": {"sites": {"Ru": {"isomer_shift_mm_per_s": -0.31, "quadrupole_coupling_mm_per_s": 0.68, "Vzz_1e21_V_per_m2": 8.78, "asymmetry": 0.22, "Vzz_axis": "along c", "contact_hyperfine_field_T": null}}}, "ground_state": {"method": "r²SCAN", "program": "dft", "energy_above_hull_meV_per_atom": 93, "magnetic_order": "ferromagnetic", "kind_of_order_is_decided_in_this_method": false}, "notes_on_the_results": {"notes": ["At Ru the calculation gives a contact hyperfine field of −0.8 T, counted as positive along the crystal's net spin moment.", "By Löwdin's projections, Ru's d orbitals hold 7.52 electrons, and dxy + dx²−y² − (dxz + dyz)/2 − dz² is +0.02, with z along the axis of Vzz. These counts move charge from anions to cations, so they compare only between sites with like neighbours, and to about 0.03 electron. A positive imbalance makes Vzz more positive, but uneven p orbitals, which aren't counted, often outweigh it.", "The remaining notes are on the crystal's structure and ground state.", "The magnetic order is undecided, since the lowest states are too close to rank with confidence."]}, "run_times": {"this_property": ["r²SCAN single point with electric field gradients (6 atoms, 5,400 k-points, spin-polarised): 1.9 min on 16 vCPUs (AMD EPYC).", "r²SCAN single point with electric field gradients (6 atoms, 2,178 k-points, spin-polarised): 2.7 min on 4 vCPUs (AMD EPYC).", "r²SCAN single point (6 atoms, 1,600 k-points, spin-polarised): 2.2 min on 4 vCPUs (AMD EPYC).", "Together these used 50 vCPU-minutes."]}}